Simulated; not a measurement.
{"formula": "CuGeF5", "space_group": "Immm", "property": "phonon spectrum", "method": {"name": "harmonic phonons by finite displacements in r²SCAN", "program": "Our DFT code for the forces and phonopy 4.13 for the dynamical matrices, with our own scripts for the force constants, their interpolation and the sums", "known_error": "In our tests of r²SCAN, 11 of 136 crystals with a measured structure had an imaginary mode, and in 7 crystals whose lowest mode was at 20i to 73i cm⁻¹, VASP's lay within 9 cm⁻¹ of it. Those tests had phonopy's usual interpolation, and not this one, which hasn't been tested against measurement. It's least sure for the softest sound waves, which it can make too stiff or too soft, above all in layers, chains or molecules."}, "notes": ["The force constants are from frozen waves at 5 distinct wavevectors, on a superlattice that is at least 7 Å across. The softest waves were calculated again with more k-points.", "The electrons are smeared by 0.15 eV, which weakens any anomaly that comes from the Fermi surface.", "The zone's boundary is listed only where a wave doubles the cell.", "In a metal an imaginary mode can depend on the functional: in our test on a compound without moments, one of about 70i cm⁻¹ in r²SCAN was a real 75 in PBEsol.", "The k-points can move a metal's low modes far: in our tests a denser mesh raised one by half in one metal, and made a large imaginary one real in another.", "A negative frequency is an imaginary one.", "Wavevectors q are in the reciprocal axes of the conventional cell.", "The remaining notes are on the crystal's structure and ground state.", "r²SCAN puts Cu's and Ag's filled d levels too high, so such a compound's gap is typically 1 to 2 eV too narrow, and can close."], "caution": "Some of these results are doubtful; see the notes after them.", "values": {"has_imaginary_modes": true, "most_imaginary_frequency_cm-1": -65, "most_imaginary_at": "q = (1/2, 1/2, 0)", "highest_frequency_cm-1": 656, "optical_frequencies_at_gamma_cm-1": [-49, 61, 78, 170, 179, 195, 199, 200, 203, 209, 296, 315, 329, 455, 505, 553, 608, 630], "frequencies_at_zone_boundary_cm-1": {"q = (1/2, 1/2, 0)": [-65, 16, 35, 58, 76, 77, 118, 167, 202, 210, 282, 283, 289, 308, 323, 381, 458, 484, 572, 625, 628], "q = (1/2, 0, 1/2)": [-49, -32, 57, 64, 95, 101, 129, 162, 192, 203, 276, 284, 292, 303, 309, 381, 471, 515, 576, 602, 616], "q = (0, 1/2, 1/2)": [36, 40, 48, 53, 89, 118, 152, 178, 194, 194, 197, 204, 218, 298, 311, 334, 489, 506, 549, 596, 656], "q = (0, 0, 1)": [41, 42, 51, 57, 80, 84, 150, 177, 196, 196, 201, 207, 215, 300, 312, 359, 506, 522, 549, 611, 638]}, "dispersion_cm-1": {"(ζ, 0, 0)": {"ζ = 0": [-49, 0, 0, 0, 61, 78, 170, 179, 195, 199, 200, 203, 209, 296, 315, 329, 455, 505, 553, 608, 630], "ζ = 1/4*": [-39, 24, 36, 69, 78, 103, 127, 144, 179, 209, 257, 257, 293, 298, 312, 326, 473, 484, 567, 605, 628], "ζ = 1/2*": [-58, 21, 40, 59, 77, 99, 101, 164, 195, 211, 275, 282, 295, 306, 325, 379, 469, 505, 572, 602, 626], "ζ = 3/4*": [29, 43, 51, 69, 79, 114, 139, 145, 163, 213, 248, 251, 300, 301, 306, 346, 486, 529, 553, 607, 632], "ζ = 1": [41, 42, 51, 57, 80, 84, 150, 177, 196, 196, 201, 207, 215, 300, 312, 359, 506, 522, 549, 611, 638]}, "(0, ζ, 0)": {"ζ = 0": [-49, 0, 0, 0, 61, 78, 170, 179, 195, 199, 200, 203, 209, 296, 315, 329, 455, 505, 553, 608, 630], "ζ = 1/4*": [-36, 17, 23, 41, 58, 84, 163, 178, 194, 196, 203, 210, 210, 298, 310, 337, 463, 505, 541, 621, 631], "ζ = 1/2*": [22, 42, 42, 54, 66, 88, 154, 177, 195, 196, 202, 212, 216, 303, 305, 348, 485, 506, 532, 633, 634], "ζ = 3/4*": [40, 42, 59, 59, 70, 84, 150, 177, 195, 196, 201, 211, 214, 302, 309, 356, 506, 511, 538, 624, 637], "ζ = 1": [41, 42, 51, 57, 80, 84, 150, 177, 196, 196, 201, 207, 215, 300, 312, 359, 506, 522, 549, 611, 638]}, "(0, 0, ζ)": {"ζ = 0": [-49, 0, 0, 0, 61, 78, 170, 179, 195, 199, 200, 203, 209, 296, 315, 329, 455, 505, 553, 608, 630], "ζ = 1/4*": [-35, 13, 18, 63, 74, 79, 166, 179, 195, 198, 201, 203, 208, 296, 316, 323, 470, 505, 554, 609, 629], "ζ = 1/2*": [23, 31, 37, 68, 82, 116, 158, 179, 194, 195, 197, 205, 206, 297, 318, 326, 497, 506, 553, 610, 631], "ζ = 3/4*": [34, 39, 56, 76, 83, 88, 152, 178, 195, 196, 201, 207, 208, 298, 315, 347, 506, 517, 550, 611, 636], "ζ = 1": [41, 42, 51, 57, 80, 84, 150, 177, 196, 196, 201, 207, 215, 300, 312, 359, 506, 522, 549, 611, 638]}}, "density_of_states": {"bin_width_cm-1": 40, "percent_of_modes": [5, 11, 9, 7, 9, 8, 6, 12, 5, 1, 0, 3, 6, 3, 3, 9, 1], "percent_imaginary": 3.2}, "mean_frequency_cm-1": null, "zero_point_energy_meV_per_atom": null, "vibrational_entropy_J_per_K_mol_atoms": null, "isochoric_heat_capacity_J_per_K_mol_atoms": null}, "structure": {"cell": {"a": 3.782, "b": 6.411, "c": 7.556}, "sites": [["Cu", "2a", 0, 0, 0], ["Ge", "2c", 0.5, 0.5, 0], ["F", "2d", 0.5, 0, 0.5], ["F", "4h", 0, 0.2775, 0.5], ["F", "4i", 0, 0, 0.264]], "relaxed_in": "r²SCAN", "starting_structure": "a calculated one from the Alexandria database"}, "ground_state": {"method": "r²SCAN", "program": "our DFT code", "energy_above_hull_meV_per_atom": 90, "magnetic_order": "none"}, "notes_on_the_results": {"notes": ["For the interpolation, each force constant is shared among its pair's periodic images, with weights that fall as the seventh power of their distance, and the shares are then adjusted to meet Born and Huang's conditions of rotational invariance and zero stress. That leaves the modes at the superlattice's own wavevectors as they were calculated.", "There are imaginary modes at 3 of the 5 wavevectors that were calculated. The lowest calculated mode is 65i cm⁻¹ at q = (1/2, 1/2, 0). It has 100% of its kinetic energy on F. F moves furthest. So the crystal, as calculated, would distort at 0 K, unless zero-point motion prevents it. Heat can make such a structure stable, which harmonic phonons can't show.", "The sums over the modes don't count as values, since they need every mode to be real. With every imaginary mode, which is 3.2% of all, taken as a real one of the same size, the sums over the zone give a mean frequency of 265 cm⁻¹, a zero-point energy of 49.3 meV per atom, and at 298 K an entropy of 29.6 and a heat capacity of 21.0 J/(K·mol of atoms). The lowest gap in the spectrum runs from 381 to 455 cm⁻¹.", "It's calculated as a metal, without LO–TO splitting, so if the real crystal has a gap, the top of each band of modes may be too low.", "The dispersion's lines are in the reciprocal axes of the conventional cell, and run from Γ up to the wave that doubles the primitive cell. A point with * is interpolated, which is least sure for the lowest branches, and can make a real mode imaginary, or an imaginary one real. On a superlattice under 10 Å across, a low mode with * can be off by half or more, as one was in our test of HfVGe."]}, "run_times": {"this_property": ["Our DFT code, r²SCAN single point, 73 runs: from 11 s (7 atoms, 960 k-points) to 85 s (14 atoms, 1,100 k-points) on 16 vCPUs, summing to 41 min.", "phonopy, phonon spectrum and thermal properties from given force constants (7 atoms): 2 s on 4 vCPUs (AMD EPYC).", "phonopy, phonon spectrum and thermal properties from given force constants (7 atoms): 1 s on 1 vCPU (Intel Xeon).", "phonopy, phonon density of states from given force constants (7 atoms): 1 s on 1 vCPU (Intel Xeon).", "phonopy, phonon dispersion from given force constants (7 atoms): 1 s on 1 vCPU (Intel Xeon).", "Together these used 11 vCPU-hours."]}}